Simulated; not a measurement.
{"formula": "NbPd14Zn", "space_group": "P4/mmm", "property": "optical response and colour of a metal", "method": {"name": "r²SCAN", "program": "dft", "known_error": "In our tests on 21 metals, its reflectance near 633 nm missed the measured one by 4 percentage points in the median, but by 19 to 28 in copper, TiN and AuAl₂, and in an earlier test by 38 in VN."}, "notes": ["The spectrum is that of independent particles, without local fields or spin–orbit coupling. The free electrons' damping isn't calculated, but taken as 0.1 eV. The transitions between bands are smeared by 0.1 eV, and their lifetimes, which would smooth peaks and dips, are left out.", "A reflectance is a flat surface's at normal incidence, and the colour is that of its mirror reflection in daylight. They and ε are means over polarisations. The film is free-standing and has that mean ε, and the sunlight is AM1.5G. The sphere is far smaller than the wavelength, and a value for a range is a mean over photon energy.", "The lowest plasmon is taken as the first energy at which ε₁ rises through zero with an ε₂ under 2, or under 5 if that zero is sharp. The strongest peak of energy loss can lie far higher. Over 8 eV ε₁ often grazes zero, so the plasmon can be many eV wide, and another zero could have counted. Its energy hasn't been tested against measurement."], "values": {"unscreened_plasma_energy_of_free_electrons_eV": 3.99, "least_unscreened_plasma_energy_over_polarisations_eV": 3.57, "polarisation_of_plasmon_and_onset": "across c", "lowest_plasmon_eV": 8.29, "interband_onset_eV": null, "reflectance_percent": {"450 nm": 64, "550 nm": 67, "633 nm": 70, "650 nm": 71}, "permittivity_at_633_nm": {"ε1": -16, "ε2": 27}, "interband_ε2": {"0.5 eV": 89, "0.75 eV": 67, "1 eV": 54, "1.25 eV": 46, "1.5 eV": 44, "2 eV": 25, "3 eV": 13, "5 eV": 5.7}, "plasmonic_quality_−ε1/ε2_at_633_nm": 0.58, "colour_CIELAB": {"L*": 86, "a*": 0, "b*": 3, "C*": 3}, "sunlight_absorbed_by_an_opaque_piece_percent": 30, "daylight_through_a_10_nm_film_percent": 17, "width_of_hyperbolic_range_eV": 0.0, "absorption_of_a_small_sphere_in_water_um2_per_um3": {"400 to 700 nm": 13, "700 to 1350 nm": 3.1}, "mean_interband_ε2_from_800_to_2500_nm": 58}, "structure": {"cell": {"a": 5.56, "c": 7.732}, "sites": [["Nb", "1a", 0, 0, 0], ["Pd", "1b", 0, 0, 0.5], ["Pd", "1d", 0.5, 0.5, 0.5], ["Pd", "2e", 0, 0.5, 0.5], ["Pd", "2f", 0, 0.5, 0], ["Pd", "8r", 0.2491, 0.2491, 0.2434], ["Zn", "1c", 0.5, 0.5, 0]], "relaxed_in": "r²SCAN", "starting_structure": "a calculated one from the Alexandria database"}, "ground_state": {"method": "r²SCAN", "program": "dft", "energy_above_hull_meV_per_atom": 33, "magnetic_order": "none"}, "notes_on_the_results": {"notes": ["The free electrons' plasma energy is 3.99 eV (4.2 across c and 3.6 along c). The plasmon is given for light polarised across c, where the crystal conducts best. With the transitions between bands, the lowest plasmon lies at 8.29 eV, where that polarisation's ε₁ rises through zero and ε₂, with the free electrons' part, is 1.9.", "For light polarised across c, the ε₂ of the transitions between bands is already over 1 at 0.3 eV, the lowest energy that is looked at, so no onset is given. A clear window, in which it stays under 1 just above the plasmon, is looked for only where the plasmon lies under 5 eV.", "At 633 nm, depending on the polarisation, it reflects 69% across c and 72% along c, a contrast of 3 points.", "The absorption of a small sphere of it in water has no strong, clear peak between 0.5 and 5 eV, but rises to 93 μm² per μm³ by 5 eV. The sphere's plasmon needs ε₁ near −3.5 and a small ε₂.", "From 0.81 eV to 1.02 eV, ε₁ is negative for one polarisation and positive for another. But to count as hyperbolic it has to be larger in size than ε₂ in both, and no such range is 0.05 eV wide. Within that stretch it comes nearest at 0.92 eV, where ε is −25 + 55i across c and 4.0 + 65i along c."]}, "run_times": {"this_property": ["r²SCAN single point with independent-particle optics (16 atoms, 256 k-points, 289 bands, k·p interpolation between the k-points): 13 min on 4 vCPUs (Intel Xeon)."]}}